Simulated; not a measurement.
{"formula": "Ag2MgGaTe4", "space_group": "I-4", "property": "Bader charges", "method": {"name": "r²SCAN+rVV10, with Bader's analysis of the density", "program": "our DFT code", "known_error": "In our tests on over 100 crystals, our DFT code's and VASP's mean charges of an element differed by 0.01 e in the median, and by about 0.3 e at most, in perchlorates, where our DFT code's match a calculation with all the electrons."}, "notes": ["A Bader charge is not an oxidation state: in a salt it's usually smaller, and in an alloy it also counts how the atoms share the space.", "Our own script averages the atoms' charges, and gives any maximum of the density on a bond between two like atoms of a non-metal or metalloid to those atoms.", "Electrons between the atoms, as in an electride, count as an atom's unless the density has a maximum there.", "The values leave out spin–orbit coupling."], "structure": {"cell": {"a": 6.318, "c": 12.472}, "sites": [["Ag", "2a", 0, 0, 0], ["Ag", "2c", 0, 0.5, 0.25], ["Mg", "2b", 0, 0, 0.5], ["Ga", "2d", 0, 0.5, 0.75], ["Te", "8g", 0.2382, 0.2564, 0.8705]], "relaxed_in": "r²SCAN+rVV10", "starting_structure": "a calculated one from the Alexandria database"}, "values": {"mean_charges_e": {"Ag": 0.14, "Mg": 1.58, "Ga": 0.71, "Te": -0.64}, "mean_basin_volumes_Å3": {"Ag": 24.9, "Mg": 7.7, "Ga": 18.1, "Te": 43.3}}, "ground_state": {"method": "r²SCAN+rVV10", "program": "our DFT code", "energy_above_hull_meV_per_atom": 78, "magnetic_order": "none"}, "run_times": {"this_property": ["Our DFT code, r²SCAN+rVV10 single point with Bader charges (8 atoms, 432 k-points): 22 s on 16 vCPUs (AMD EPYC)."]}}